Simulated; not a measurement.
{"material": "amorphous SiO₂/largely crystalline HfO₂ with an oxide layer of 50% Sn and 50% Sr", "family": "dipole layers between amorphous silica and largely crystalline hafnia", "design": {"dopant": "Sr", "codopant": "Sn", "share": 50}, "added_cations_1e14_per_cm2": {"Sn": 3.63, "Sr": 3.63}, "method": "Learned potentials made this structure. NEP89 quenched the two films, and PET-MAD relaxed them, and then, with every mass set to 25 u, melted the middle of the stack at 5000 K, held it at 3200 K for 4.5 ps, cooled it to 1400 K in 9 ps and then to 100 K, and relaxed it. r²SCAN at 500 eV (PAW, Γ point, dipole correction) then relaxed it for up to 12 steps, towards 0.12 eV/Å. Atoms tagged 0 stayed where the potentials put them, and those tagged 2 moved as one body. The undoped stacks' and crystalline oxides' values were calculated beforehand in the DFT code, with the same PAW files. A threshold shift is the vacuum step of a blank, which is the same stack with a layer of HfO₂, less this stack's.", "check_against_measurements": "This method missed its check: for six elements, differences between mean shifts were 0.32 V off, where 0.25 was allowed and predicting no change gives 0.44. That supports a large change's direction, and not its size. The other quantities are unchecked. No measured shift was compared for Sn. Measured with Sr alone, in other stacks: the most negative of five caps of unknown dose (Kirsch et al., Applied Physics Letters, 2008), whose shifts were 0.25 to 0.6 V in size (Sivasubramani et al., VLSI Symposium 2007).", "limits": "There is no silicon channel, gate metal or fixed charge, and the layer was put at the interface by hand. The potentials have no explicit long-range electrostatics. PET-MAD's energies favour large dipoles more than r²SCAN's do, so it probably exaggerates differences between layers. The slab's free faces can set its gap. The melt's height is fixed by an assumed volume for each oxide, which the added thickness mostly repeats.", "note": "This is one small glass. Its step scatters from glass to glass by 0.6 to 1.2 V, depending on the layer, so only the mean of many is a prediction. A state's shares are as the DFT code divides it among the atoms, and another division would give other shares.", "zero_of_the_shifts": "The blank only adds HfO₂ to HfO₂, which should shift nothing, yet its vacuum step lies 0.26 ± 0.05 V from that of the stack with no layer, for an unknown cause. So the zero of these shifts is unsure by about that much, and those from the blank were mostly more negative than the measured ones.", "threshold_shift_of_all_cells_V": {"mean": -0.624, "standard_error": 0.077, "cells": 123, "mean_from_the_stack_with_no_layer": -0.378}, "r2SCAN": {"vacuum_step_hafnia_less_silica_eV": -0.357, "slab_gap_eV": 2.836, "highest_filled_state_shares": {"Si": 0.0, "O": 0.96, "Hf": 0.04, "Sr": 0.0, "Sn": 0.0}, "lowest_empty_state_shares": {"Si": 0.01, "O": 0.6, "Hf": 0.06, "Sr": 0.03, "Sn": 0.3}, "threshold_shift_V": -0.605, "largest_force_left_eV_per_angstrom": 0.109, "dopants": {"Sn": {"effective_coordination_number": 4.5, "oxygen_bond_angstrom": 1.998, "share_of_its_oxygens_on_Si": 0.18, "share_of_its_oxygens_on_Hf": 0.82}, "Sr": {"effective_coordination_number": 4.99, "oxygen_bond_angstrom": 2.52, "share_of_its_oxygens_on_Si": 0.33, "share_of_its_oxygens_on_Hf": 0.67}}, "Si_O_Si_bridges": 45, "oxygens_on_one_Si": 6, "O_O_bonds": 0}, "structure_from_the_learned_potentials": {"cell_angstrom": [10.5, 10.5, 29.0], "elements": "Si O Si O O Si Si O Si O O O O Si O Si O O O O Si O Si O O Si Si Si O O O O Si O O Si O O O Si O O O Si O Si O O O O O O O Si Si O O O O O O O Si Si Si O Si O O Si O O Hf Hf Hf Hf Hf O O O Hf Hf O Hf Hf O O O O O O Hf O O O O O O Hf Hf O Hf O O O O O O Hf O O O Hf O Hf O Hf Hf O O O O O Hf O Hf O O O O O Hf Hf O Hf Hf O O O O O O O O Sr O Sr Sr Sn O O Sn Sn O O Sn O O O O Sr O O O", "tags": "11110010100100000000010111100001010100101010001010110011000111111111001122212222211122112112121211111212111212122212112122121212122112212111212211111111111111111111", "positions_angstrom": [[6.823, 4.728, 8.962], [6.628, 0.801, 12.496], [2.624, 1.971, 10.417], [0.975, 9.253, 13.074], [0.617, 8.298, 5.642], [5.634, 7.336, 8.322], [3.805, 4.751, 10.212], [6.863, 6.361, 8.772], [10.339, 9.171, 12.006], [8.092, 10.269, 7.718], [0.619, 5.64, 5.777], [4.966, 7.898, 9.681], [3.835, 1.949, 5.151], [0.667, 4.243, 6.607], [4.625, 6.351, 7.496], [8.202, 0.136, 6.123], [4.425, 3.103, 7.393], [7.179, 9.641, 5.311], [0.771, 4.534, 8.206], [8.822, 2.155, 8.352], [4.677, 1.736, 8.231], [5.283, 4.438, 9.566], [8.435, 2.931, 6.985], [2.673, 9.262, 9.504], [7.242, 4.423, 12.811], [3.063, 6.463, 12.514], [5.396, 10.183, 12.6], [1.352, 7.004, 6.237], [7.817, 1.752, 6.0], [5.42, 7.312, 5.15], [9.778, 3.491, 6.285], [0.219, 9.459, 10.422], [3.579, 0.453, 5.794], [8.655, 2.357, 11.955], [2.006, 3.444, 6.175], [3.85, 8.768, 10.496], [9.753, 10.49, 5.643], [1.272, 7.04, 7.871], [3.206, 7.844, 11.679], [5.799, 8.831, 5.716], [4.607, 10.026, 11.162], [2.869, 7.014, 5.689], [2.424, 1.659, 11.98], [7.788, 0.97, 8.766], [6.238, 1.427, 8.555], [0.658, 9.84, 6.139], [7.814, 4.256, 10.166], [2.009, 0.063, 5.585], [0.453, 6.247, 10.172], [0.725, 9.852, 7.748], [7.989, 0.45, 10.245], [9.056, 10.143, 12.394], [3.978, 0.544, 7.372], [3.627, 3.347, 5.997], [0.077, 6.177, 11.717], [1.488, 1.141, 9.595], [5.976, 8.555, 7.309], [4.214, 4.76, 5.398], [7.401, 4.099, 7.508], [1.455, 6.053, 12.61], [9.728, 7.554, 12.063], [4.039, 1.666, 9.701], [8.294, 3.954, 11.715], [1.38, 5.856, 8.936], [8.105, 0.817, 11.803], [3.981, 5.35, 11.736], [1.249, 10.038, 9.296], [9.634, 4.893, 11.971], [4.566, 9.791, 5.233], [4.319, 6.324, 5.893], [2.666, 3.592, 10.303], [2.935, 5.833, 9.38], [6.814, 4.392, 22.318], [9.402, 2.639, 23.417], [4.152, 9.642, 23.41], [2.529, 5.22, 18.789], [9.404, 9.639, 23.414], [8.255, 0.893, 23.842], [5.405, 6.14, 21.834], [2.684, 6.141, 22.029], [1.568, 4.392, 22.321], [5.813, 6.161, 19.572], [3.853, 6.766, 19.469], [10.467, 2.353, 19.814], [9.401, 6.138, 23.416], [5.446, 4.395, 23.793], [0.218, 10.404, 17.434], [10.1, 2.8, 17.802], [0.195, 7.894, 23.783], [5.804, 6.952, 17.608], [1.658, 4.179, 20.164], [1.568, 7.892, 22.313], [7.008, 2.804, 18.114], [8.254, 4.392, 23.845], [3.484, 3.46, 14.761], [0.195, 4.388, 23.791], [8.504, 4.908, 16.323], [1.394, 0.989, 20.167], [3.854, 8.402, 18.209], [0.279, 1.857, 16.054], [4.477, 1.755, 18.225], [6.817, 7.887, 22.315], [7.416, 10.11, 17.522], [2.681, 2.644, 22.033], [5.495, 4.663, 16.106], [0.62, 5.984, 18.252], [4.41, 9.282, 16.379], [0.157, 2.634, 21.835], [5.673, 2.68, 19.623], [7.936, 6.138, 22.023], [5.398, 9.61, 18.828], [5.402, 2.65, 21.834], [6.818, 0.892, 22.315], [2.681, 9.643, 22.022], [0.508, 9.71, 19.504], [5.444, 0.894, 23.782], [8.481, 4.07, 18.214], [7.454, 9.708, 19.598], [8.255, 7.885, 23.842], [9.501, 4.287, 19.907], [7.93, 2.644, 22.028], [3.005, 7.896, 23.84], [6.677, 0.986, 20.215], [4.152, 2.644, 23.419], [1.001, 7.813, 20.245], [1.566, 0.892, 22.315], [4.289, 0.294, 13.648], [3.004, 0.89, 23.841], [2.404, 4.004, 17.179], [0.154, 9.643, 21.829], [5.445, 7.892, 23.786], [7.669, 6.672, 16.646], [4.258, 3.267, 16.72], [3.004, 4.395, 23.85], [4.153, 6.142, 23.419], [9.99, 6.514, 19.765], [5.404, 9.638, 21.826], [9.325, 0.686, 19.727], [8.061, 6.085, 18.624], [6.668, 4.413, 20.2], [0.16, 6.137, 21.836], [10.487, 3.35, 14.973], [0.195, 0.887, 23.789], [7.928, 9.639, 22.033], [2.665, 9.16, 14.672], [9.226, 8.518, 19.231], [7.178, 6.935, 12.697], [7.458, 3.029, 14.839], [3.075, 1.856, 13.805], [5.491, 1.761, 15.818], [4.517, 4.329, 18.766], [5.464, 0.293, 17.145], [4.72, 6.458, 15.729], [2.286, 9.363, 18.591], [5.907, 8.773, 13.052], [9.102, 9.825, 16.546], [1.919, 1.022, 15.182], [3.523, 6.694, 14.05], [6.757, 7.863, 20.219], [9.078, 7.94, 16.059], [0.878, 5.347, 15.759], [9.095, 0.937, 15.405], [3.097, 6.893, 16.8], [6.512, 6.895, 15.015]]}, "structure_after_r2SCAN": {"cell_angstrom": [10.5, 10.5, 29.0], "elements": "Si O Si O O Si Si O Si O O O O Si O Si O O O O Si O Si O O Si Si Si O O O O Si O O Si O O O Si O O O Si O Si O O O O O O O Si Si O O O O O O O Si Si Si O Si O O Si O O Hf Hf Hf Hf Hf O O O Hf Hf O Hf Hf O O O O O O Hf O O O O O O Hf Hf O Hf O O O O O O Hf O O O Hf O Hf O Hf Hf O O O O O Hf O Hf O O O O O Hf Hf O Hf Hf O O O O O O O O Sr O Sr Sr Sn O O Sn Sn O O Sn O O O O Sr O O O", "tags": "11110010100100000000010111100001010100101010001010110011000111111111001122212222211122112112121211111212111212122212112122121212122112212111212211111111111111111111", "positions_angstrom": [[6.834, 4.729, 8.955], [6.652, 0.803, 12.485], [2.632, 1.961, 10.413], [0.929, 9.292, 13.256], [0.617, 8.298, 5.642], [5.634, 7.336, 8.322], [3.834, 4.751, 10.236], [6.863, 6.361, 8.772], [10.413, 9.224, 12.058], [8.092, 10.269, 7.718], [0.619, 5.64, 5.777], [4.944, 7.869, 9.661], [3.835, 1.949, 5.151], [0.667, 4.243, 6.607], [4.625, 6.351, 7.496], [8.202, 0.136, 6.123], [4.425, 3.103, 7.393], [7.179, 9.641, 5.311], [0.771, 4.534, 8.206], [8.822, 2.155, 8.352], [4.677, 1.736, 8.231], [5.31, 4.422, 9.58], [8.435, 2.931, 6.985], [2.724, 9.34, 9.428], [7.199, 4.392, 12.677], [3.089, 6.562, 12.454], [5.488, 10.084, 12.5], [1.352, 7.004, 6.237], [7.817, 1.752, 6.0], [5.42, 7.312, 5.15], [9.778, 3.491, 6.285], [0.348, 9.534, 10.491], [3.579, 0.453, 5.794], [8.695, 2.367, 11.898], [2.006, 3.444, 6.175], [3.87, 8.815, 10.438], [9.753, 10.49, 5.643], [1.272, 7.04, 7.871], [3.156, 7.923, 11.597], [5.799, 8.831, 5.716], [4.719, 10.035, 11.046], [2.869, 7.014, 5.689], [2.432, 1.454, 11.912], [7.788, 0.97, 8.766], [6.238, 1.427, 8.555], [0.658, 9.84, 6.139], [7.886, 4.27, 10.102], [2.009, 0.063, 5.585], [0.472, 6.242, 10.151], [0.725, 9.852, 7.748], [8.0, 0.441, 10.238], [9.103, 10.174, 12.38], [3.978, 0.544, 7.372], [3.627, 3.347, 5.997], [0.113, 6.211, 11.694], [1.5, 1.212, 9.5], [5.976, 8.555, 7.309], [4.214, 4.76, 5.398], [7.401, 4.099, 7.508], [1.493, 6.07, 12.573], [9.821, 7.612, 12.02], [4.047, 1.692, 9.692], [8.323, 3.954, 11.654], [1.396, 5.847, 8.922], [8.132, 0.826, 11.792], [4.035, 5.466, 11.694], [1.286, 10.094, 9.277], [9.604, 4.978, 11.968], [4.566, 9.791, 5.233], [4.319, 6.324, 5.893], [2.713, 3.586, 10.445], [2.947, 5.763, 9.337], [6.989, 4.2, 21.89], [9.576, 2.447, 22.989], [4.326, 9.449, 22.981], [2.676, 5.111, 18.42], [9.578, 9.446, 22.986], [8.43, 0.7, 23.414], [5.58, 5.948, 21.406], [2.858, 5.949, 21.601], [1.742, 4.2, 21.892], [5.977, 5.962, 19.232], [4.026, 6.614, 19.221], [10.61, 2.182, 19.409], [9.576, 5.945, 22.988], [5.62, 4.202, 23.365], [0.3, 10.141, 16.884], [10.135, 2.656, 17.435], [0.37, 7.702, 23.355], [5.981, 6.826, 17.33], [1.786, 4.025, 19.758], [1.743, 7.7, 21.885], [7.062, 2.638, 17.616], [8.428, 4.2, 23.416], [3.574, 3.332, 14.412], [0.369, 4.195, 23.362], [8.526, 4.792, 16.021], [1.534, 0.793, 19.708], [4.025, 8.226, 18.019], [0.34, 1.857, 15.703], [4.574, 1.564, 17.843], [6.992, 7.694, 21.886], [7.51, 9.86, 17.027], [2.855, 2.452, 21.605], [5.456, 4.608, 15.739], [0.744, 5.815, 17.829], [4.567, 8.918, 16.066], [0.331, 2.442, 21.406], [5.794, 2.461, 19.198], [8.11, 5.946, 21.595], [5.541, 9.5, 18.46], [5.577, 2.458, 21.405], [6.993, 0.7, 21.887], [2.855, 9.45, 21.593], [0.642, 9.521, 19.023], [5.619, 0.701, 23.354], [8.524, 3.931, 17.896], [7.636, 9.533, 19.16], [8.429, 7.692, 23.414], [9.648, 4.107, 19.536], [8.105, 2.451, 21.6], [3.179, 7.703, 23.412], [6.87, 0.821, 19.779], [4.326, 2.451, 22.991], [1.2, 7.646, 19.792], [1.74, 0.699, 21.887], [4.314, -0.035, 13.563], [3.179, 0.698, 23.412], [2.487, 3.836, 16.867], [0.328, 9.451, 21.401], [5.62, 7.7, 23.358], [7.89, 6.614, 16.362], [4.314, 3.152, 16.38], [3.179, 4.203, 23.422], [4.328, 5.95, 22.991], [10.156, 6.314, 19.364], [5.578, 9.445, 21.398], [9.483, 0.479, 19.258], [8.23, 5.952, 18.317], [6.88, 4.179, 19.735], [0.335, 5.945, 21.408], [10.728, 3.32, 14.583], [0.369, 0.694, 23.36], [8.102, 9.447, 21.604], [2.219, 9.092, 15.259], [9.378, 8.325, 18.813], [7.363, 6.858, 12.513], [7.346, 2.992, 14.643], [3.246, 1.595, 13.683], [5.437, 1.564, 15.421], [4.639, 4.178, 18.421], [5.532, 0.083, 16.731], [4.874, 6.522, 15.516], [2.405, 9.213, 17.999], [6.161, 8.709, 12.783], [9.154, 9.754, 15.925], [2.097, 1.001, 15.166], [3.497, 6.739, 14.003], [6.905, 7.703, 19.807], [9.252, 7.842, 15.549], [1.301, 5.249, 15.266], [9.119, 0.991, 15.02], [3.236, 6.681, 16.682], [6.676, 6.856, 14.793]]}, "run_times": ["melt and quench of 2 cells with the learned potential PET-MAD, 64 runs (164 atoms): 2,154 to 6,388 s each on 4 vCPUs (AMD EPYC, Intel Xeon).", "r²SCAN relaxation, 127 runs (164 atoms): 113 to 1,072 s each on 16 vCPUs (AMD EPYC, Intel Xeon).", "HSE06 single point, 3 runs (164 atoms): 432 to 1,224 s each on 16 vCPUs (AMD EPYC, Intel Xeon)."]}